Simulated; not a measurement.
{"formula": "LaCuO2", "space_group": "P6_3/mmc", "property": "band gap under pressure", "method": {"name": "r²SCAN, from cells of slightly less and more volume with the shape and atoms relaxed, at 0 K", "program": "dft", "known_error": "In our tests of r²SCAN on nine mostly stiff crystals without moments, the gap's dE/d ln V was on average 1.0 eV from the measured one and its dE/dP 7 meV per GPa, though a soft crystal's error per GPa can be many times that."}, "notes": ["The remaining notes are on the crystal's structure and ground state.", "r²SCAN binds monovalent Cu in oxides too weakly against divalent Cu and the metal, by about 0.1 eV for each Cu atom in our test against measurement. So it makes Cu₂O unstable against CuO and Cu, though the real one is stable.", "r²SCAN puts Cu's and Ag's filled d levels too high, so such a compound's gap is typically 0.8 to 1.5 eV too narrow, and can close."], "caution": "Some of these results are doubtful; see the notes after them.", "values": {"gap_slope_with_pressure_meV_per_GPa": 4.1, "gap_slope_with_log_volume_eV": -0.44, "least_direct_gap_slope_with_log_volume_eV": 0.14, "hydrostatic_bulk_modulus_GPa": 107}, "measured": ["Measured on CuLaO2 (delafossite, rhombohedral, R-3m): bulk modulus 154 GPa (powder, high-pressure XRD).", "Measured on CuLaO2 (delafossite, R-3m): bulk modulus 154 GPa (powder, 298 K, 3rd-order Birch-Murnaghan fit, high-pressure XRD)."], "structure": {"cell": {"a": 3.851, "c": 11.267}, "sites": [["La", "2a", 0, 0, 0], ["Cu", "2c", "1/3", "2/3", 0.25], ["O", "4f", "1/3", "2/3", 0.0907]], "relaxed_in": "r²SCAN", "starting_structure": "a calculated one from the Open Quantum Materials Database"}, "ground_state": {"method": "r²SCAN", "program": "dft", "energy_above_hull_meV_per_atom": 19, "band_gap_eV": 2.75, "magnetic_order": "none"}, "notes_on_the_results": {"notes": ["With 2% less and more volume (steps of 0.02 in ln V), and the shape and atoms relaxed, the pressure changes by +2.24 and −2.06 GPa, which is a bulk modulus of 107 GPa. Each 1% of volume changes a by 0.39% and c by 0.23%.", "The r²SCAN gap changes by +7 meV when squeezed and by −11 meV when stretched, so dE/d ln V is −0.44 eV and dE/dP is 4.1 meV per GPa.", "The least direct gap changes by −4 meV when squeezed and by +2 meV when stretched, so its dE/d ln V is 0.14 eV and its dE/dP is −1.3 meV per GPa.", "A slope of under 1 eV in the volume is within the method's error, so even its sign is unsure."]}, "run_times": {"this_property": ["r²SCAN relaxation in a fixed cell, 5 runs (8 atoms, 400 k-points): from 12 s (1 step) to 22 s (3 steps) on 4 vCPUs (AMD EPYC), summing to 84 s.", "r²SCAN single point with band energies, 3 runs (8 atoms, 72 k-points, bands at 38 k-points): 7 to 8 s each on 4 vCPUs (AMD EPYC), summing to 23 s.", "Together these used 7.1 vCPU-minutes."]}}